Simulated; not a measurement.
{"series": "4 layers of BN, stacked as Ab Bc Ca Ab", "what_changes": "the density of added electrons", "about": "These values are gathered from the members' own records, and the series may have further members that aren't given here. A pair of members is compared in the methods that have both. The methods disagree on it if two put it in opposite orders, each by more than any stated margin, and it's otherwise too close to tell if one is within that margin. Signs are counted likewise. A percentage is null where the mean size is within the margin. Agreement between methods doesn't show that they're right.", "quantities": [{"quantity": "the potential's step in the stack, in mV", "methods_and_checks": ["Plane-wave PAW DFT in VASP, for free-standing layers with static nuclei, each in its method's own structure. Each layer's type of structure is assumed, and it may never have been made in that form. A stacking's letters are its planes' sites from the bottom, with capitals for the anions and a space between layers. A step is the electrostatic potential in the vacuum above less that below. With carriers, r²SCAN+rVV10's steps are 38% off those measured in bilayers over one gate, and mostly too high. The atoms are held."], "members": [{"member": "−3×10¹³ electrons/cm²", "r²SCAN+rVV10": 16.5, "rev-vdW-DF2": 21.1, "rev-vdW-DF2 with spin–orbit coupling": 21.1, "LDA": 26.0}, {"member": "−1×10¹³ electrons/cm²", "r²SCAN+rVV10": 105.5, "rev-vdW-DF2": 145.7, "rev-vdW-DF2 with spin–orbit coupling": 145.7, "LDA": 180.9}, {"member": "−0.3×10¹³ electrons/cm²", "r²SCAN+rVV10": 271.4, "rev-vdW-DF2": 325.7, "rev-vdW-DF2 with spin–orbit coupling": 325.7, "LDA": 359.1}, {"member": "0×10¹³ electrons/cm²", "r²SCAN+rVV10": 362.4, "rev-vdW-DF2": 415.6, "rev-vdW-DF2 with spin–orbit coupling": 415.6, "LDA": 446.0}], "agreement": {"margin": 0.5, "all methods": {"on_each_member's_sign": {"agree": 4, "disagree": 0}, "on_each_pair's_order": {"agree": 6, "disagree": 0}}, "rev-vdW-DF2 against r²SCAN+rVV10": {"on_each_member's_sign": {"agree": 4, "disagree": 0}, "on_each_pair's_order": {"agree": 6, "disagree": 0}, "mean_difference": 38.1, "mean_absolute_difference_as_percent_of_the_mean_size": 20.2, "mean_absolute_difference_in_changes_between_members_as_percent_of_their_mean_size": 13.5}, "rev-vdW-DF2 with spin–orbit coupling against r²SCAN+rVV10": {"on_each_member's_sign": {"agree": 4, "disagree": 0}, "on_each_pair's_order": {"agree": 6, "disagree": 0}, "mean_difference": 38.1, "mean_absolute_difference_as_percent_of_the_mean_size": 20.2, "mean_absolute_difference_in_changes_between_members_as_percent_of_their_mean_size": 13.5}, "LDA against r²SCAN+rVV10": {"on_each_member's_sign": {"agree": 4, "disagree": 0}, "on_each_pair's_order": {"agree": 6, "disagree": 0}, "mean_difference": 64.1, "mean_absolute_difference_as_percent_of_the_mean_size": 33.9, "mean_absolute_difference_in_changes_between_members_as_percent_of_their_mean_size": 20.2}}}]}